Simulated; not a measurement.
{"formula": "HfZrCCl2", "space_group": "P3m1", "property": "relaxed structure and formation energy", "method": {"name": "r²SCAN+rVV10", "program": "dft", "known_error": "On layered crystals in our tests, it missed measured formation enthalpies by 0.08 eV per atom and volumes by 1.9% on average. Its competing phases and elements may have used any of our builds. Put on one zero, their energies agreed within 0.13 meV per atom in nine of ten, but about one magnetic run in fifty ended in another state."}, "notes": ["A learned potential took the relaxation's first steps, and DFT finished it. No distortion of lower symmetry was looked for, except any that an order of spins or orbitals brings, so the crystal may be unstable against one.", "The values with spin–orbit coupling rest on a further run, with no atom moved. All the others leave it out.", "The hull is built from a list of measured and predicted phases of these elements, in the same method. Most of those were relaxed by a learned potential and then loosely by DFT, which in a few left the potential's cell as it was.", "In our tests the cohesive energies of 22 transition metals missed by 0.4 eV per atom on average, and a compound carries its elements' errors in proportion.", "The states at the Fermi level are averaged over about 0.1 eV.", "A label such as Cl1 counts that element's sites, in the structure's order.", "Our list of phases has no other structure of this formula, so none was compared."], "values": {"formation_energy_eV_per_atom": -1.763, "energy_above_hull_meV_per_atom": 0, "cohesive_energy_eV_per_atom": 6.36, "band_gap_eV": 0.0, "states_at_fermi_level_per_eV_per_atom": 0.26, "unenhanced_sommerfeld_coefficient_mJ_per_K2_per_mol_of_atoms": 0.6, "density_g_per_cm3": 6.5, "volume_Å3_per_atom": 18.0, "magnetic_order": "none", "formation_energy_with_spin_orbit_eV_per_atom": -1.76, "band_gap_with_spin_orbit_eV": 0.0, "states_at_fermi_level_with_spin_orbit_per_eV_per_atom": 0.25, "dimensions_of_bonding": 2, "is_polar": true, "nearest_neighbours_Å": {"Hf–C": 2.26, "Zr–C": 2.32, "Hf–Cl": 2.64, "Zr–Cl": 2.66}, "neighbours": {"Hf": "3 C at 2.26 Å, 3 Cl at 2.64 Å and 3 Zr at 3.07 Å [HfC₃Cl₃ octahedron, angles 80 to 97°]", "Zr": "3 C at 2.32 Å, 3 Cl at 2.66 Å and 3 Hf at 3.07 Å [ZrC₃Cl₃ octahedron, angles 79 to 94°]", "C": "3 Hf at 2.26 Å and 3 Zr at 2.32 Å", "Cl1": "3 Zr at 2.66 Å", "Cl2": "3 Hf at 2.64 Å"}, "shortest_distances_of_other_pairs_Å": {"Hf–Hf": 3.4, "Zr–Zr": 3.4}, "lowest_mixture_of_other_formulas": [{"formula": "Hf2CCl2", "space_group": "P-3m1", "share_of_atoms": 0.5, "formation_energy_eV_per_atom": -1.73, "structure_is_by_analogy": true}, {"formula": "Zr2CCl2", "space_group": "P-3m1", "share_of_atoms": 0.5, "formation_energy_eV_per_atom": -1.791, "structure_is_by_analogy": true}], "energy_above_that_mixture_meV_per_atom": -2}, "structure": {"cell": {"a": 3.404, "c": 8.972}, "sites": [["Hf", "1a", 0, 0, 0], ["Zr", "1b", "1/3", "2/3", 0.263], ["C", "1c", "2/3", "1/3", 0.1254], ["Cl", "1a", 0, 0, 0.4631], ["Cl", "1b", "1/3", "2/3", 0.8029]], "relaxed_in": "r²SCAN+rVV10", "before_relaxation": {"source": "a calculated one from the Open Quantum Materials Database", "space_group": "P3m1", "cell": {"a": 3.424, "c": 9.308}, "sites": [["Hf", "1a", 0, 0, 0], ["Zr", "1b", "1/3", "2/3", 0.2546], ["C", "1c", "2/3", "1/3", 0.1204], ["Cl", "1a", 0, 0, 0.4493], ["Cl", "1b", "1/3", "2/3", 0.8101]]}}, "notes_on_the_results": {"notes": ["Through its 3 C and 3 Cl, Hf shares edges with 6 Hf and 3 Zr, and corners with 3 Zr. Through its 3 C and 3 Cl, Zr shares edges with 3 Hf and 6 Zr, and corners with 3 Hf.", "The strongest bonds, judged by their lengths, form layers, and the shortest contact between those is Cl–Cl at 3.63 Å.", "The formation energy is relative to hcp Hf, ω-Zr (lower in r²SCAN+rVV10 than its usual form), graphite and Cl₂ molecules.", "No lower state came from starting with parallel or opposed spins.", "It has no gap, as the valence and conduction bands overlap, by at least 0.69 eV.", "With spin–orbit coupling it has no gap, as the valence and conduction bands overlap by at least 0.70 eV. Without it there is none, as they overlap by at least 0.69 eV. The two overlaps come from different k-points, so a change in them needn't all be the coupling's."]}, "run_times": {"relaxation_and_ground_state": ["The learned potential PET-MAD, first guess at the structure, which DFT may not use (5 atoms): 13 s on 4 vCPUs (AMD EPYC).", "r²SCAN+rVV10 single point, 7 runs: from 7 s (5 atoms, 144 k-points, spin-polarised) to 21 s (10 atoms, 200 k-points, spin-polarised, light settings) on 4 vCPUs (Intel Xeon), summing to 94 s.", "r²SCAN+rVV10 single point, 2 runs (10 atoms, 200 k-points, spin-polarised, light settings): 10 s each on 16 vCPUs.", "r²SCAN+rVV10 relaxation (5 atoms, 484 k-points, 7 steps): 29 s on 4 vCPUs (Intel Xeon).", "r²SCAN+rVV10 relaxation (5 atoms, 1,125 k-points, 5 steps): 12 s on 16 vCPUs (Intel Xeon).", "r²SCAN+rVV10 single point with band energies, 2 runs (5 atoms, 576 k-points): 6 s (bands at 316 k-points) and 15 s (bands at 848 k-points) on 16 vCPUs (Intel Xeon).", "r²SCAN+rVV10 single point with band energies, 2 runs (5 atoms, 576 k-points): 11 s (bands at 8 k-points) and 12 s (bands at 27 k-points) on 4 vCPUs (Intel Xeon).", "r²SCAN+rVV10 single point with density of states (5 atoms, 243 k-points, 1,944-point k-mesh for the density of states): 11 s on 4 vCPUs (Intel Xeon).", "r²SCAN+rVV10+SOC single point with density of states (5 atoms, 243 k-points, 1,944-point k-mesh for the density of states): 17 s on 16 vCPUs (Intel Xeon).", "r²SCAN+rVV10+SOC single point with band energies (5 atoms, 243 k-points, bands at 10 k-points): 12 s on 4 vCPUs (Intel Xeon).", "Together these used 31 vCPU-minutes."]}}